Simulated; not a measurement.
{"formula": "B", "space_group": "P4_2/nnm", "property": "optical response and colour of a metal", "method": {"name": "r²SCAN", "program": "dft", "known_error": "In our tests on 21 metals, its reflectance near 633 nm missed the measured one by 4 percentage points in the median, but by 19 to 28 in copper, TiN and AuAl₂, and in an earlier test by 38 in VN."}, "notes": ["The spectrum is that of independent particles, without local fields or spin–orbit coupling. The free electrons' damping isn't calculated, but taken as 0.1 eV. The transitions between bands are smeared by 0.1 eV, and their lifetimes, which would smooth peaks and dips, are left out.", "A reflectance is a flat surface's at normal incidence, and the colour is that of its mirror reflection in daylight. They and ε are means over polarisations. The film is free-standing and has that mean ε, and the sunlight is AM1.5G. The sphere is far smaller than the wavelength, and a value for a range is a mean over photon energy. The dip is the lowest clear local minimum from 390 to 750 nm, and its place is only rough.", "The lowest plasmon is taken as the first energy at which ε₁ rises through zero with an ε₂ under 2, or under 5 if that zero is sharp.", "The remaining notes are on the crystal's structure and ground state.", "A real form can lie above another if it is made at high pressure or temperature. DFT can also misrank two forms, as r²SCAN puts rutile above anatase, and hcp Co above bcc."], "caution": "The crystal's structure or ground state is in some doubt; see the notes after the results.", "structure": {"origin_choice": 2, "cell": {"a": 8.84, "c": 4.928}, "sites": [["B", "2a", 0.25, 0.75, 0.25], ["B", "8m", 0.0042, 0.9958, 0.1748], ["B", "8m", 0.1212, 0.8788, 0.3576], ["B", "16n", 0.0218, 0.6673, 0.8381], ["B", "16n", 0.0798, 0.1639, 0.6552]], "relaxed_in": "r²SCAN", "starting_structure": "a calculated one from the Alexandria database"}, "values": {"unscreened_plasma_energy_of_free_electrons_eV": 2.98, "least_unscreened_plasma_energy_over_polarisations_eV": 2.39, "polarisation_of_plasmon_and_onset": "along c", "lowest_plasmon_eV": null, "interband_onset_eV": null, "reflectance_percent": {"450 nm": 25, "550 nm": 17, "633 nm": 26, "650 nm": 29}, "permittivity_at_633_nm": {"ε1": 0.03, "ε2": 3.5}, "dip_in_reflectance": {"wavelength_nm": 520, "reflectance_percent": 16}, "interband_ε2": {"0.5 eV": 53, "0.75 eV": 28, "1 eV": 18, "1.25 eV": 12, "1.5 eV": 6.1, "2 eV": 3.4, "3 eV": 4.8, "5 eV": 2.8}, "colour_CIELAB": {"L*": 51, "a*": 15, "b*": -8, "C*": 17}, "sunlight_absorbed_by_an_opaque_piece_percent": 53, "daylight_through_a_10_nm_film_percent": 71, "width_of_hyperbolic_range_eV": 0.0, "absorption_of_a_small_sphere_in_water_um2_per_um3": {"400 to 700 nm": 22, "700 to 1350 nm": 16}, "mean_interband_ε2_from_800_to_2500_nm": 21}, "ground_state": {"method": "r²SCAN", "program": "dft", "energy_above_hull_meV_per_atom": 97, "magnetic_order": "none"}, "notes_on_the_results": {"notes": ["The free electrons' plasma energy is 2.98 eV (2.4 across c and 3.9 along c). The plasmon is given for light polarised along c, where the crystal conducts best. That polarisation's ε₁ first rises through zero at 2.11 eV, but with an ε₂ of 3.8 that is too damped to count as a plasmon. With such a loss a zero counts only if its width is under a fifth of its energy, and this one's width is 0.79 eV. That polarisation has no plasmon up to 21 eV.", "Up to 8 eV, the mean ε₂ of the transitions between bands has local peaks of 4.9 at 2.9 eV and 12 at 6.0 eV. For light polarised along c, the ε₂ of the transitions between bands is already over 1 at 0.3 eV, the lowest energy that is looked at, so no onset is given.", "At 633 nm, by axis, ε is 0.55 + 3.2i across c and −1.0 + 3.9i along c. Depending on the polarisation, it reflects 21% across c and 34% along c, a contrast of 13 points.", "Between 0.5 and 5 eV, a small sphere of it in water absorbs with its most prominent peak at 1.77 eV, where its cross-section for each volume is 46 μm² per μm³ and ε is −4.1 + 3.2i for the polarisation that absorbs most. The sphere's plasmon needs ε₁ near −3.5 and a small ε₂.", "From 1.91 eV to 2.10 eV, ε₁ is negative for one polarisation and positive for another. But to count as hyperbolic it has to be larger in size than ε₂ in both, and no such range is 0.05 eV wide. Within that stretch it comes nearest at 1.98 eV, where ε is 0.73 + 3.2i across c and −0.89 + 4.0i along c.", "The remaining notes are on the crystal's structure and ground state.", "Another structure of this formula, a measured one (COD 9017847) in space group R-3m, lies 97 meV per atom below the crystal.", "The ground state's Fermi level lies about 1.0 eV below a gap of about 0.6 eV, with 6 holes between them for every 50 atoms."]}, "run_times": {"this_property": ["r²SCAN single point with independent-particle optics (50 atoms, 160 k-points, 141 empty bands): 13 min on 16 vCPUs (AMD EPYC)."]}}